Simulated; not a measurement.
{"formula": "AlAsS3", "space_group": "C2/m", "property": "effective masses", "method": {"name": "r²SCAN+rVV10 without spin–orbit coupling or phonons, as the bare bands' conductivity masses, averaged over each edge's carriers at 300 K", "program": "The DFT code and BoltzTraP2 26.3.1", "known_error": "In our tests against HSE06 with spin–orbit coupling, r²SCAN's mean masses were 8% off for the electrons of 12 semiconductors and 13% off for the holes of nine, which were mostly too light."}, "notes": ["A carrier's mass is the harmonic mean over directions.", "The distance to the next band is the least at one k-point, among the states within 0.1 eV of the edge.", "Coordinates of k are in the reciprocal axes of the conventional cell.", "The remaining notes are on the crystal's structure and ground state.", "The gap in r²SCAN+rVV10 is typically 20 to 30% too narrow, by our tests."], "caution": "Some of these results are doubtful; see the notes after them.", "structure": {"cell": {"a": 13.34, "b": 3.404, "c": 11.91, "beta": 126.68}, "sites": [["Al", "4i", 0.2398, 0, 0.3827], ["As", "4i", 0.2907, 0, 0.8881], ["S", "4i", 0.1245, 0, 0.4722], ["S", "4i", 0.3471, 0, 0.2534], ["S", "4i", 0.397, 0, 0.7976]], "relaxed_in": "r²SCAN+rVV10", "starting_structure": "a calculated one from the Alexandria database"}, "values": {"electron_mass_mₑ": 0.42, "electron_masses_by_direction_mₑ": {"along b": 0.16, "along [101]": 2.5, "at 7° from [10−1]": 4.1}, "electron_density_of_states_mass_mₑ": 1.4, "effective_density_of_conduction_states_at_300_K_per_cm3": 4.4e+19, "conduction_bottom_at": "near k = (0.2, 0, 0.07)", "distance_to_the_next_conduction_band_eV": 0.06, "hole_mass_mₑ": 1.1, "hole_masses_by_direction_mₑ": {"along b": 0.57, "at 15° from the normal to the bc plane": 1.2, "at 15° from c": 8.1}, "hole_density_of_states_mass_mₑ": 4.7, "effective_density_of_valence_states_at_300_K_per_cm3": 2.6e+20, "valence_top_at": "near k = (0.09, 0.06, 0.31)", "distance_to_the_next_valence_band_eV": 0.0}, "ground_state": {"method": "r²SCAN+rVV10", "program": "dft", "energy_above_hull_meV_per_atom": 50, "magnetic_order": "none"}, "notes_on_the_results": {"notes": ["HSE06 puts the valence top at zone-boundary point k = (1, 0, −1), so the holes' masses may differ from these.", "The remaining notes are on the crystal's structure and ground state.", "The crystal's relaxation moved far from the starting structure."]}, "run_times": {"this_property": ["r²SCAN+rVV10 single point with band energies, 5 runs (10 atoms, 48 k-points): from 7 s (bands at 69 k-points) to 14 s (bands at 320 k-points) on 16 vCPUs (AMD EPYC), summing to 52 s.", "r²SCAN+rVV10 single point with band energies (10 atoms, 48 k-points, bands at 2 k-points): 6 s on 4 vCPUs (AMD EPYC).", "BoltzTraP2, band interpolation and Boltzmann transport (10 atoms, 6 bands, 544 irreducible k-points): 6 s on 4 vCPUs (AMD EPYC).", "Together these used 15 vCPU-minutes."]}}